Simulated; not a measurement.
{"formula": "Tl2CaNb2O7", "space_group": "C2/m", "property": "effective masses", "method": {"name": "r²SCAN+rVV10 without spin–orbit coupling or phonons, as the bare bands' conductivity masses, averaged over each edge's carriers at 300 K", "program": "The DFT code and BoltzTraP2 26.3.1", "known_error": "In our tests against HSE06 with spin–orbit coupling, r²SCAN's mean masses were 8% off for the electrons of 12 semiconductors and 13% off for the holes of nine, which were mostly too light."}, "notes": ["A carrier's mass is the harmonic mean over directions.", "The distance to the next band is the least at one k-point, among the states within 0.1 eV of the edge.", "Spin–orbit coupling on its heavy atoms can change the masses markedly.", "Values are capped at 50 mₑ. A heavier mass is only rough, and the interpolation's noise can make it far too light.", "Coordinates of k are in the reciprocal axes of the conventional cell.", "The remaining notes are on the crystal's structure and ground state.", "The gap in r²SCAN+rVV10 is typically 20 to 30% too narrow, by our tests."], "structure": {"cell": {"a": 5.611, "b": 5.578, "c": 11.419, "beta": 100.61}, "sites": [["Tl", "4i", 0.1894, 0, 0.3949], ["Ca", "2a", 0, 0, 0], ["Nb", "4i", 0.4168, 0, 0.818], ["O", "2b", 0, 0.5, 0], ["O", "4i", 0.38, 0, 0.652], ["O", "8j", 0.1931, 0.2536, 0.8385]], "relaxed_in": "r²SCAN+rVV10", "starting_structure": "a calculated one from the Alexandria database"}, "values": {"electron_mass_mₑ": 0.61, "electron_masses_by_direction_mₑ": {"along a": 0.38, "along b": 0.43, "normal to the ab plane": "over 50"}, "electron_density_of_states_mass_mₑ": 1.3, "effective_density_of_conduction_states_at_300_K_per_cm3": 3.7e+19, "conduction_bottom_at": "Γ", "distance_to_the_next_conduction_band_eV": 0.11, "hole_mass_mₑ": 1.1, "hole_masses_by_direction_mₑ": {"at 7° from a": 0.88, "at 7° from the normal to the ab plane": 1.1, "along b": 1.2}, "hole_density_of_states_mass_mₑ": 1.7, "effective_density_of_valence_states_at_300_K_per_cm3": 5.6e+19, "valence_top_at": "zone-boundary point k = (0.5, 0.5, −0.5)", "distance_to_the_next_valence_band_eV": 0.18}, "ground_state": {"method": "r²SCAN+rVV10", "program": "dft", "energy_above_hull_meV_per_atom": 18, "magnetic_order": "none"}, "notes_on_the_results": {"notes": ["Electrons, whose edge lies at Γ: 0.38 mₑ along a, 0.43 along b and 2000 normal to the ab plane, with a harmonic mean of 0.61. Their density-of-states mass, with all bands and valleys, is 1.30 mₑ. At the edge's own wavevector, the next band lies 0.12 eV higher. Among the states within 0.1 eV of the edge, that vertical distance falls to about 0.11 eV."]}, "run_times": {"this_property": ["r²SCAN+rVV10 single point with band energies, 5 runs (12 atoms, 48 k-points): from 6 s (bands at 82 k-points) to 18 s (bands at 320 k-points) on 16 vCPUs (Intel Xeon), summing to 59 s.", "BoltzTraP2, band interpolation and Boltzmann transport (12 atoms, 4 bands, 603 irreducible k-points): 5 s on 4 vCPUs (AMD EPYC).", "Together these used 16 vCPU-minutes."]}}